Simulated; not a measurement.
{"formula": "La6Ru3Ag", "space_group": "P2_1/m", "property": "plasma frequency and Fermi velocity", "method": {"name": "r²SCAN", "program": "The DFT code and BoltzTraP2 26.3.1", "known_error": "In our tests on 28 metals, its plasma frequencies missed the measured ones by 13% in the median and were mostly too high, most of all in the magnets Fe and FeSn, at 1.7 and 2.6 times the measured."}, "notes": ["BoltzTraP2 interpolated the bands from 1955 irreducible k-points. The sums over the Fermi surface are at 300 K, without spin–orbit coupling. The plasma frequency is Drude's, unscreened. All electrons are taken to have one mean free path λ, which isn't calculated. Correlations that make electrons heavier are left out."], "values": {"plasma_frequency_eV": 1.89, "rms_fermi_velocity_1e5_m_per_s": 2.48, "resistivity_times_mean_free_path_1e-16_ohm_m2": 36.9, "lowest_plasma_frequency_eV": 1.75, "highest_plasma_frequency_eV": 2.13, "resistivity_times_mean_free_path_along_best_axis_1e-16_ohm_m2": 29.3, "resistivity_times_mean_free_path_along_worst_axis_1e-16_ohm_m2": 44.1}, "structure": {"cell": {"a": 12.098, "b": 4.236, "c": 12.08, "beta": 109.35}, "sites": [["La", "2e", 0.047, 0.25, 0.401], ["La", "2e", 0.1085, 0.25, 0.945], ["La", "2e", 0.3694, 0.25, 0.5462], ["La", "2e", 0.5688, 0.25, 0.9112], ["La", "2e", 0.7354, 0.25, 0.2377], ["La", "2e", 0.7934, 0.25, 0.7405], ["Ru", "2e", 0.0367, 0.25, 0.1758], ["Ru", "2e", 0.3417, 0.25, 0.9041], ["Ru", "2e", 0.7899, 0.25, 0.4913], ["Ag", "2e", 0.4312, 0.25, 0.2972]], "relaxed_in": "r²SCAN", "starting_structure": "a calculated one from the Alexandria database"}, "ground_state": {"method": "r²SCAN", "program": "dft", "energy_above_hull_meV_per_atom": 41, "magnetic_order": "none"}, "notes_on_the_results": {"notes": ["The plasma frequency is 2.13 eV at 14° from the normal to the ab plane, 1.77 at 14° from a and 1.75 along b, with a root mean square of 1.89. On their own k-mesh, these sums have 0.65 states per eV and atom at the Fermi level.", "The resistivity times λ is 29.3 × 10⁻¹⁶ Ω m² at 16° from the normal to the ab plane, 40.8 at 16° from a and 44.1 along b, with a harmonic mean of 36.9."]}, "run_times": {"this_property": ["r²SCAN single point with band energies, 11 runs (20 atoms, 84 k-points): from 45 s (bands at 44 k-points) to 3.9 min (bands at 652 k-points) on 16 vCPUs, summing to 22 min.", "BoltzTraP2, band interpolation and Boltzmann transport, 5 runs (20 atoms, 9 bands): from 4 s (44 irreducible k-points) to 27 s (1,955 irreducible k-points) on 4 vCPUs (AMD EPYC), summing to 45 s.", "Together these used 5.9 vCPU-hours."]}}